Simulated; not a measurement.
{"formula": "Na4Co7O14", "space_group": "P-6", "property": "effective masses", "method": {"name": "r²SCAN+U without spin–orbit coupling or phonons, as the bare bands' conductivity masses, averaged over each edge's carriers at 300 K", "program": "The DFT code and BoltzTraP2 26.3.1"}, "notes": ["A carrier's mass is the harmonic mean over directions.", "The distance to the next band is the least at one k-point, among the states within 0.1 eV of the edge.", "The masses are averaged over magnetic domains.", "The moments are held in their order, which a real crystal may have lost at 300 K. Another order, even of nearly the same energy, can halve or double a heavy mass.", "Values are capped at 50 mₑ. A heavier mass is only rough, and the interpolation's noise can make it far too light.", "These masses can depend strongly on the U, and with the same U two codes differed by a quarter in one of our tests. Real carriers in such a crystal may hop as small polarons, which are left out.", "The remaining notes are on the crystal's structure and ground state.", "In our tests on oxides, the gap in r²SCAN with a U missed measured ones by 0.5 eV on average, and was about as often too wide as too narrow.", "r²SCAN+U can choose the wrong magnetic order, or give one to a crystal that really has none.", "With a U, an order of the d orbitals can distort a crystal far more than it really does."], "caution": "Some of these results are doubtful; see the notes after them.", "values": {"electron_mass_mₑ": "over 50", "electron_masses_by_direction_mₑ": {"in the ab plane": "over 50", "along c": "over 50"}, "electron_density_of_states_mass_mₑ": 14, "effective_density_of_conduction_states_at_300_K_per_cm3": 1.3e+21, "distance_to_the_next_conduction_band_of_its_spin_eV": 0.02, "hole_mass_mₑ": 11, "hole_masses_by_direction_mₑ": {"in the ab plane": 25, "along c": 5.0}, "hole_density_of_states_mass_mₑ": 7.0, "effective_density_of_valence_states_at_300_K_per_cm3": 4.7e+20, "distance_to_the_next_valence_band_of_its_spin_eV": 0.02}, "structure": {"cell": {"a": 7.434, "c": 11.014}, "sites": [["Na", "1a", 0, 0, 0], ["Na", "1b", 0, 0, 0.5], ["Na", "3j", 0.0362, 0.4451, 0], ["Na", "3k", 0.4611, 0.4055, 0.5], ["Co", "2g", 0, 0, 0.2506], ["Co", "6l", 0.1426, 0.7151, 0.2488], ["Co", "6l", 0.4288, 0.1435, 0.2523], ["O", "2h", "1/3", "2/3", 0.1559], ["O", "2i", "2/3", "1/3", 0.3456], ["O", "6l", 0.0501, 0.2392, 0.1608], ["O", "6l", 0.0999, 0.4804, 0.3362], ["O", "6l", 0.2375, 0.1943, 0.3406], ["O", "6l", 0.4728, 0.3797, 0.1646]], "relaxed_in": "r²SCAN+U (U = 2.3 eV on Co)", "starting_structure": "a calculated one from the Materials Project"}, "ground_state": {"method": "r²SCAN+U", "program": "dft", "energy_above_hull_meV_per_atom": 0, "magnetic_order": "antiferromagnetic"}, "notes_on_the_results": {"notes": ["Electrons: 160 mₑ in the ab plane and 56 along c, with a harmonic mean of 99. Their density-of-states mass, with all bands and valleys, is 13.6 mₑ. At the edge's own wavevector, the next band of its spin lies 0.07 eV higher. Among the states within 0.1 eV of the edge, that vertical distance falls to about 0.02 eV.", "The gap of these bands, 1.33 eV, is well under HSE06's, 2.37, but HSE06 can overstate the gaps of such compounds, so either may be the nearer.", "The magnetic cell is twice as large as the crystal's primitive cell. That folds the bands, so the next band can be the same one, brought from another wavevector.", "The remaining notes are on the crystal's structure and ground state.", "The crystal's relaxation began in space group P6_3/m with 50 atoms in the primitive cell, and didn't keep that symmetry."], "on_the_method": {"known_error": "We have no test on magnets or on bands as narrow as its electrons' and holes', whose masses depend strongly on the functional and the U, and whose real carriers often hop as small polarons."}}, "run_times": {"this_property": ["r²SCAN+U single point with band energies, 10 runs (100 atoms, 72 k-points, spin-polarised): from 14 min (bands at 21 k-points) to 39 min (bands at 108 k-points) on 16 vCPUs (Intel Xeon), summing to 4.9 h.", "BoltzTraP2, band interpolation and Boltzmann transport (100 atoms, 64 bands, 136 irreducible k-points): 8 s on 4 vCPUs (AMD EPYC).", "Together these used 78 vCPU-hours."]}}